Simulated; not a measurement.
{"formula": "Gd3InN", "space_group": "Pm-3m", "property": "shifts of the vibrations at Γ with pressure", "method": {"name": "harmonic modes at Γ, from force constants by displacements in r²SCAN, in cells with 2% less and more volume, with the shape and atoms relaxed, in the same magnetic order", "program": "The DFT code, with our own scripts for the modes and their slopes", "known_error": "In our only test on a metal, Sb, the slope was nearly twice the measured one, while in 14 insulators without moments, half of 62 measured slopes, all under 10 cm⁻¹ per GPa, were met within 0.4."}, "notes": ["A Grüneisen parameter is −d ln ν/d ln V, and a slope is that times the frequency over the bulk modulus, both at zero pressure and 0 K.", "In our tests, two codes' Grüneisen parameters differed by up to 0.15 for lines above 170 cm⁻¹, and mostly by up to 0.4 for those from 90 to 150, and none under 90 was compared. For a line near 90 cm⁻¹ that pressure softens fast, they were −5.9 and −4.4.", "In our tests on 20 non-magnetic metals in r²SCAN, 1.5 times the k-points along each axis changed the highest line's Grüneisen parameter by 3% or less in 18, and by 10 and 14% in the other two.", "The k-points can move a metal's low modes far: in our tests a denser mesh raised one by half in one metal, and made a large imaginary one real in another.", "The remaining notes are on the crystal's structure and ground state.", "r²SCAN can choose the wrong magnetic order in a metal."], "caution": "Some of these results are doubtful; see the notes after them.", "values": {"highest_mode_slope_cm-1_per_GPa": 8.6, "highest_mode_gruneisen_parameter": 2.21, "least_gruneisen_parameter_of_modes_from_50_cm-1": 0.6, "modes": [{"frequency_cm-1": 98, "symmetry": "T2u", "allowed_in": "neither Raman nor infrared", "gruneisen_parameter": 0.6, "slope_cm-1_per_GPa": 0.7, "kinetic_energy_and_motion": "Gd 100%"}, {"frequency_cm-1": 100, "symmetry": "T1u", "allowed_in": "infrared", "gruneisen_parameter": 2.1, "slope_cm-1_per_GPa": 2.4, "kinetic_energy_and_motion": "In 81%, Gd 19%"}, {"frequency_cm-1": 144, "symmetry": "T1u", "allowed_in": "infrared", "gruneisen_parameter": 1.1, "slope_cm-1_per_GPa": 1.8, "kinetic_energy_and_motion": "Gd 99%"}, {"frequency_cm-1": 334, "symmetry": "T1u", "allowed_in": "infrared", "gruneisen_parameter": 2.21, "slope_cm-1_per_GPa": 8.6, "kinetic_energy_and_motion": "N 96%; stretches Gd–N"}], "bulk_modulus_GPa": 85}, "structure": {"cell": {"a": 4.876}, "sites": [["Gd", "3c", 0, 0.5, 0.5], ["In", "1a", 0, 0, 0], ["N", "1b", 0.5, 0.5, 0.5]], "relaxed_in": "r²SCAN", "starting_structure": "a measured one from the Crystallography Open Database"}, "ground_state": {"method": "r²SCAN", "program": "dft", "energy_above_hull_meV_per_atom": 0, "magnetic_order": "ferromagnetic"}, "notes_on_the_results": {"notes": ["If it's really a metal, free electrons largely hide the infrared lines.", "A separate calculation of its harmonic spectrum, by frozen waves, found no imaginary mode at its own wavevectors."]}, "run_times": {"this_property": ["r²SCAN relaxation in a fixed cell, 2 runs (5 atoms, 686 k-points, spin-polarised, 1 step): 12 to 13 s each on 4 vCPUs (AMD EPYC).", "r²SCAN relaxation in a fixed cell (5 atoms, 686 k-points, spin-polarised, 1 step): 13 s on 16 vCPUs (AMD EPYC).", "r²SCAN finite-difference Γ-point phonons with their ground state, 3 runs (5 atoms, 686 k-points, spin-polarised): 51 to 74 s each on 16 vCPUs, summing to 3.0 min.", "Together these used 53 vCPU-minutes."]}}